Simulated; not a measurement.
{"material": "amorphous Sn₅₅In₃₉W₆ oxide", "nominal_atomic_percent": {"In": 13.61, "O": 65.1, "Sn": 19.2, "W": 2.09}, "how_its_cells_were_made": "The learned potential PET-MAD-S 1.6 cooled 6 melts of about 102 atoms (starting temperature 3500 to 3800 K) at 76 to 84 K/ps, with its pressure corrected to DFT's, to 45% of their starting temperature, and then to 300 K in a few ps. VASP, in r²SCAN+rVV10 without spin, then relaxed each glass's atoms and volume at 0 K. Springs kept the hot anions from pairing. So fast a quench leaves more disorder than a real glass has, and the composition may really crystallise or unmix.", "cell": "Number 1 of 6. One cell's values scatter about the glass's.", "atoms_in_the_cell": {"In": 14, "O": 65, "Sn": 19, "W": 2}, "structure": {"method": "A learned potential's quench, last relaxed in r²SCAN+rVV10 by our DFT code.", "cubic_cell_side_angstrom": 11.013, "positions_angstrom": {"In": [[7.4, 0.9, 4.57], [8.25, 5.45, 2.98], [4.52, 3.43, 6.83], [4.64, 4.94, 3.91], [10.94, 6.93, 8.1], [5.05, 5.96, 8.76], [0.94, 4.83, 5.39], [0.65, 1.43, 10.97], [6.22, 2.04, 9.72], [0.15, 7.54, 2.48], [0.05, 4.18, 1.15], [6.16, 10.51, 1.04], [2.28, 7.89, 4.7], [8.62, 1.5, 1.45]], "O": [[3.17, 1.44, 6.29], [9.69, 0.26, 0.04], [1.08, 10.25, 6.89], [3.51, 4.47, 8.25], [3.08, 4.11, 5.34], [1.91, 8.96, 2.8], [6.75, 1.48, 0.61], [4.83, 3.3, 0.05], [4.23, 7.05, 4.34], [5.78, 3.54, 5.13], [9.35, 9.08, 9.45], [7.88, 2.17, 6.19], [10.21, 9.65, 2.39], [1.76, 2.9, 0.97], [6.91, 4.13, 9.86], [5.55, 0.03, 4.94], [4.17, 7.84, 8.47], [9.5, 6.16, 9.51], [4.15, 2.79, 3.16], [6.27, 4.78, 2.55], [0.66, 5.09, 7.5], [0.65, 2.4, 7.44], [10.09, 4.44, 2.92], [2.33, 2.07, 9.43], [8.78, 10.14, 4.98], [3.57, 5.2, 1.98], [6.8, 7.46, 9.43], [0.42, 0.1, 9.33], [2.4, 0.59, 3.3], [9.95, 8.42, 6.88], [8.0, 5.63, 5.0], [7.64, 8.87, 0.98], [1.0, 6.42, 4.11], [1.69, 7.37, 6.67], [8.87, 4.19, 7.7], [6.89, 10.76, 9.63], [1.18, 3.25, 3.9], [4.02, 0.55, 0.88], [6.94, 8.27, 4.1], [3.63, 9.36, 5.75], [8.64, 2.01, 9.02], [6.0, 4.95, 7.32], [7.53, 10.91, 2.67], [3.37, 10.55, 8.27], [9.08, 3.45, 0.59], [9.21, 7.27, 3.01], [8.35, 2.33, 3.41], [10.85, 0.79, 4.79], [4.79, 9.41, 10.88], [1.39, 10.47, 0.73], [1.12, 5.95, 1.38], [2.78, 7.88, 0.57], [7.85, 5.94, 0.76], [4.71, 6.04, 10.83], [10.75, 1.48, 2.12], [2.15, 5.4, 10.13], [0.34, 9.22, 4.71], [5.34, 1.74, 7.86], [0.01, 3.6, 9.99], [4.8, 9.52, 2.55], [10.42, 7.84, 0.46], [1.17, 8.32, 9.17], [10.14, 3.58, 5.57], [9.61, 0.25, 7.3], [5.99, 9.69, 7.29]], "Sn": [[3.64, 2.4, 1.31], [8.34, 9.05, 2.93], [2.74, 2.2, 4.44], [2.56, 8.76, 7.7], [3.23, 9.74, 1.34], [6.13, 4.83, 0.59], [1.66, 3.9, 8.79], [9.66, 2.37, 7.14], [5.7, 9.08, 9.15], [4.74, 0.1, 6.77], [8.84, 0.01, 9.24], [10.29, 2.6, 3.85], [8.95, 4.17, 9.72], [0.62, 10.76, 3.15], [0.11, 9.43, 10.52], [7.44, 4.22, 6.14], [8.46, 7.54, 10.69], [5.17, 8.91, 4.42], [1.76, 0.8, 7.95]], "W": [[2.83, 6.11, 0.61], [10.29, 9.91, 6.01]]}}, "density": {"method": "The volume that VASP's r²SCAN+rVV10 gave after the learned potential's quench.", "known_error": "It was 4% from the measured density (root mean square) in 45 oxide glasses and dense films.", "g_per_cm3": 6.55}, "thermal_conductivity": {"method": "Calculated by the harmonic theory of Allen and Feldman, in r²SCAN+rVV10 without spin, by our plane-wave PAW DFT code. That relaxed the cell's atoms again at its volume, to 0.003 eV/Å, and found its force constants by perturbation theory, at 500 eV and Γ. They were interpolated to 4×4×4 wavevectors, with the long-ranged forces of the Born charges. A mode's diffusivity sums its couplings to the others by the heat flux, and we gave that sum's delta function a Gaussian's standard deviation of 1 meV, which is four spacings of the lower half of the modes. The modes have Bose–Einstein statistics, and the structure is frozen at every temperature. Anharmonicity, the long free paths of sound waves, any electrons' heat and a film's interfaces are left out.", "known_error": "It usually reads low, and it failed its check on films. For about 55 bulk oxide glasses at room temperature, it gave a median 0.8 of the measured value, and 0.65 to 1.1 for eight in ten. About a quarter of those were measured as diffusivities, which we multiplied by our own heat capacities. For 19 oxide and nitride films the median was 0.8 too, but that range was 0.5 to 1.6, and it predicted the changes between one laboratory's films no better than assuming none. In–Zn and In–Ga–Zn oxides read 0.45 to 0.75, and no oxide of Hf or Zr could be checked. Other temperatures are nearly unchecked, and the cold values can be much lower still, as Si₃N₄'s was at 100 K.", "at_300_k_w_per_m_k": 0.724, "along_x_y_and_z_at_300_k_w_per_m_k": [0.735, 0.723, 0.716], "by_temperature_w_per_m_k": {"100 K": 0.408, "150 K": 0.536, "200 K": 0.623, "250 K": 0.683, "300 K": 0.724, "400 K": 0.776, "500 K": 0.804, "600 K": 0.82}}, "dielectric_response": {"method": "Perturbation theory in r²SCAN+rVV10 by our DFT code, on a shifted 2×2×2 mesh, with the ions' part from the harmonic modes at Γ. One soft mode can dominate that part in a cell.", "known_error": "These weren't themselves checked against measurements. In 356 oxide cells both constants were a median 2% above those of a method in VASP, whose static constant erred by about 25% against measured oxides. That one was 1.6 to 1.8 times too high for five of nine films with much La or Zr, and only 0.4 to 0.6 of the four highest measured constants, those of Nb₂O₅, SrTa₂O₆, LaLuO₃ and a bismuth borate.", "electronic_dielectric_constant": 4.28, "static_dielectric_constant": 15.7, "mean_born_charges_e": {"In": 3.41, "O": -2.1, "Sn": 4.05, "W": 5.84}}, "run_times": ["r²SCAN+rVV10 relaxation, perturbation theory with a field and Allen–Feldman sums in our DFT code (100 atoms): 535 s on 16 vCPUs (AMD EPYC)."]}